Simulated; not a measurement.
{"formula": "CeS", "space_group": "Fm-3m", "property": "Bader charges", "method": {"name": "r²SCAN, with Bader's analysis of the density", "program": "our DFT code", "known_error": "In our tests on over 100 crystals, our DFT code's and VASP's mean charges of an element differed by 0.01 e in the median, and by about 0.3 e at most, in perchlorates, where our DFT code's match a calculation with all the electrons."}, "notes": ["A Bader charge is not an oxidation state: in a salt it's usually smaller, and in an alloy it also counts how the atoms share the space.", "Our own script averages the atoms' charges, and gives any maximum of the density on a bond between two like atoms of a non-metal or metalloid to those atoms.", "Electrons between the atoms, as in an electride, count as an atom's unless the density has a maximum there.", "The remaining notes are on the crystal's structure and ground state.", "r²SCAN leaves the 4f electron of trivalent Ce at the Fermi level, which can make an insulator a metal. A partly filled 4f shell has several states in r²SCAN, and a calculation can end in one that is up to 0.1 eV per atom above the lowest.", "r²SCAN can give a metal moments that are too large, or that the real one lacks, and can choose the wrong order."], "structure": {"cell": {"a": 5.808}, "sites": [["Ce", "4a", 0, 0, 0], ["S", "4b", 0.5, 0.5, 0.5]], "relaxed_in": "r²SCAN", "starting_structure": "a measured one from the Crystallography Open Database"}, "values": {"mean_charges_e": {"Ce": 1.56, "S": -1.56}, "mean_basin_volumes_Å3": {"Ce": 21.7, "S": 27.3}}, "ground_state": {"method": "r²SCAN", "program": "our DFT code", "energy_above_hull_meV_per_atom": 0, "magnetic_order": "antiferromagnetic"}, "run_times": {"this_property": ["Our DFT code, r²SCAN single point with Bader charges (8 atoms, 1,024 k-points, spin-polarised): 48 s on 16 vCPUs (AMD EPYC)."]}}